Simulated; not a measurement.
{"material": "Fm-3m Ag(111) on Pm-3m TbHg(111)", "family": "joints between two conductors", "design": {"substrate": "TbHg", "film": "Ag", "fit": 1}, "method": "One abrupt interface between two stoichiometric slabs in vacuum, at 0 K, with the film strained to the substrate. Indices are on the axes of each space group's standard setting. Each crystal was relaxed beforehand in r²SCAN+rVV10 in VASP. The learned potential PET-MAD ranked its faces and endings, and with D3 chose the arrangement, and but for magnetic metals and some other magnets set the film's thinning and inner displacements and each slab's far face, which DFT holds as they are. r²SCAN+rVV10 in our DFT code (PAW, 480 eV, dipole correction) relaxed up to 6 Å on each side of the interface, and the same atoms of each slab alone, for up to three pairs of endings. The values are those of the pair with the highest work of separation less the cost of its two cuts, which is the potential's less what the bare slabs gain in DFT.", "check_against_measurements": {"summary": "The works were compared with published values for 30 pairs. The 6 pairs of solid elements, whose values rest on estimated surface energies, were 0.27 J/m² off (root mean square), but the 24 of a metal on a carbide, nitride or boride, mostly measured as liquid drops and then raised by 28% (the median by which the solid metals' calculated surface energies exceed their liquids' measured surface tensions), were 1.3 J/m² too high on average, and their differences hardly beat predicting none (1.15 against 1.26 J/m²). The work functions of 41 faces, nearly all of elements, were 0.31 eV off, and 0.11 eV too low on average. Works between other compounds, and the distance, are unchecked. About a fifth of the library was added after this comparison: most of its magnets, ordered alloys and semimetals, every crystal of over 24 atoms, and those with Pr, Nd or a noble gas.", "properties": {"work of separation": {"bar": "missed, with an error in a change of 1.18 J/m², against a bar of 0.45 and 1.44 for predicting no change", "least_change_taken_as_resolved": "1.45 J/m²"}, "contact potential": {"bar": "missed, with an error in a change of 0.41 eV, against a bar of 0.30 and 0.82 for predicting no change", "least_change_taken_as_resolved": "0.45 eV"}}}, "warnings": ["The 4f electrons of Tb are held in the core, as for a trivalent atom, by pslibrary's PAW files with an added f projector that was set by agreement with VASP.", "Nothing tests how far the two crystals would react in time, or whether this interface could be grown. Other faces, endings or oxygen contents can give very different values."], "caution": "Some of these results are doubtful; see the notes after them.", "substrate": {"formula": "TbHg", "space_group": "Pm-3m", "lattice_lengths_A": [3.695, 3.695, 3.695], "face": "(111)", "cells_in_the_ending": 1, "outer_planes_before_relaxing": "Hg, Tb at 1.1 Å, Hg at 2.1 Å", "on_the_relaxed_bare_face": "each element's outermost atom lies at a depth of 0.0 Å for Hg and 0.8 Å for Tb", "bare_work_function_eV": 3.87}, "film": {"formula": "Ag", "space_group": "Fm-3m", "lattice_lengths_A": [4.083, 4.083, 4.083], "face": "(111)", "cells_in_the_ending": 1, "outer_planes_before_relaxing": "Ag, Ag at 2.4 Å", "note": "The lattice lengths are the unstrained crystal's, and the bare levels the strained film's.", "bare_work_function_eV": 4.49}, "fit": "13 cells of Ag(111) on 4 of TbHg(111), with [4-1-3] along [10-1], in 94.6 Å² and 113 atoms; the film is strained by +0.4% and +0.4% in the plane and −0.1% along its normal", "values": {"work_of_separation_J_per_m2": 1.98, "shortest_distance_across_A": 2.71, "contact_potential_eV": 0.62}, "standard_errors": {"work_of_separation_J_per_m2": 0.07, "contact_potential_eV": 0.55, "shortest_distance_across_A": 0.01}, "definitions": {"work_of_separation_J_per_m2": "The energy to part the interface into two relaxed slabs, with the film still strained.", "shortest_distance_across_A": "The shortest distance between an atom of the substrate and one of the film.", "contact_potential_eV": "The film's work function less the substrate's, on the bare faces that join.", "standard_errors": "Rough allowances for tied endings, a field in a slab, charge in r²SCAN's bands or a semimetal's gap on the k-mesh. They aren't statistical, and leave out the method's own error."}, "search": ["the learned potential PET-MAD, with D3's dispersion, relaxed 32 placings of 2 pairs of endings, and has a work of separation of 1.94 J/m² for this one", "TbHg ends, before relaxing and in one cell of its face, in Hg, Tb at 1.1 Å, Hg at 2.1 Å", "the potential has no spin, and was given Y in place of Tb"], "other_endings": ["in the same DFT with TbHg ending in Tb, Hg at 1.1 Å, Tb at 2.1 Å, which ranks 0.13 J/m² behind: contact potential +1.73 eV and work of separation 1.83 J/m², with a bare work function of 2.77 eV for TbHg and Ag–Tb nearest across (its joined cell's furthest atom, of Ag, moved 0.98 Å)", "another pair of endings ties with the first, in this ranking or in the potential's alone, so its values could have come first"], "bonding": "shortest distance across 2.71 Å (Ag–Hg, the film's atom first); contacts within 1.17 times their covalent radii and 0.7 Å of both atoms' shortest: Ag–Hg 12.7 per nm² at 2.71–2.94 Å, Ag–Tb 13.7 per nm² at 3.02–3.72 Å", "structure": {"cell_A": [[10.45, 0.0, 0.0], [-5.225, 9.05, 0.0], [0.0, 0.0, 36.0]], "symbols": "Tb Hg Tb Hg Tb Hg Tb Hg Tb Hg Tb Hg Tb Hg Tb Hg Tb Hg Tb Hg Tb Hg Tb Hg Tb Hg Tb Hg Tb Hg Tb Hg Tb Hg Tb Hg Tb Hg Tb Hg Tb Hg Tb Hg Tb Hg Tb Hg Ag Ag Ag Ag Ag Ag Ag Ag Ag Ag Ag Ag Ag Ag Ag Ag Ag Ag Ag Ag Ag Ag Ag Ag Ag Ag Ag Ag Ag Ag Ag Ag Ag Ag Ag Ag Ag Ag Ag Ag Ag Ag Ag Ag Ag Ag Ag Ag Ag Ag Ag Ag Ag Ag Ag Ag Ag Ag Ag Ag Ag Ag Ag Ag Ag", "substrate_atoms": 48, "positions_from_the_learned_potential_A": [[5.22, 9.04, 6.52], [-0.0, 3.01, 7.21], [2.61, 1.5, 8.5], [5.22, 9.05, 9.58], [0.0, 3.01, 10.71], [2.61, 1.51, 11.75], [0.0, 0.0, 12.81], [-0.01, 3.06, 13.94], [2.57, 1.51, 14.89], [5.09, 8.97, 16.0], [0.21, 2.74, 17.33], [3.04, 1.47, 17.83], [7.83, 4.52, 6.52], [-2.62, 7.54, 7.21], [-0.01, 6.02, 8.5], [7.83, 4.52, 9.58], [-2.61, 7.54, 10.71], [-0.0, 6.03, 11.75], [-2.61, 4.53, 12.81], [-2.61, 7.55, 13.9], [0.02, 6.07, 14.89], [-2.48, 4.47, 15.99], [-2.62, 7.55, 17.2], [-0.26, 5.7, 17.83], [-0.01, 9.04, 6.52], [5.22, 3.01, 7.21], [7.83, 1.5, 8.5], [-0.0, 9.05, 9.58], [5.23, 3.01, 10.71], [7.84, 1.51, 11.75], [5.22, 0.0, 12.81], [5.2, 3.0, 13.94], [7.84, 1.51, 14.87], [5.22, 0.16, 15.99], [5.39, 3.34, 17.34], [7.85, 1.51, 17.78], [2.61, 4.52, 6.52], [2.61, 7.54, 7.21], [5.22, 6.02, 8.5], [2.61, 4.52, 9.58], [2.61, 7.54, 10.71], [5.22, 6.03, 11.75], [2.61, 4.53, 12.81], [2.65, 7.53, 13.94], [5.25, 6.0, 14.89], [2.62, 4.53, 16.07], [2.26, 7.52, 17.33], [5.05, 6.43, 17.83], [3.01, 2.9, 29.48], [2.61, 4.52, 27.12], [1.4, 3.36, 24.78], [3.0, 2.92, 22.43], [2.61, 4.52, 19.66], [0.19, 2.2, 29.48], [-0.21, 3.83, 27.12], [-1.42, 2.67, 24.78], [0.16, 2.21, 22.46], [-0.22, 3.87, 20.12], [2.2, 0.12, 29.48], [1.8, 1.74, 27.12], [0.59, 0.58, 24.78], [2.21, 0.11, 22.42], [1.71, 1.79, 20.17], [7.83, 1.51, 29.48], [7.43, 3.13, 27.12], [6.22, 1.97, 24.78], [7.83, 1.51, 22.41], [7.43, 3.16, 20.05], [4.61, 8.47, 29.48], [9.44, 1.04, 27.12], [3.0, 8.93, 24.78], [4.64, 8.48, 22.43], [9.47, 1.03, 20.05], [6.62, 6.38, 29.48], [-4.23, 8.0, 27.12], [5.01, 6.84, 24.78], [6.62, 6.39, 22.42], [-4.2, 8.03, 19.99], [5.02, 0.81, 29.48], [4.62, 2.43, 27.12], [3.41, 1.28, 24.78], [5.01, 0.78, 22.43], [4.59, 2.4, 20.13], [1.8, 7.77, 29.48], [6.62, 0.35, 27.12], [0.19, 8.24, 24.78], [1.82, 7.79, 22.47], [6.6, 0.33, 20.04], [3.81, 5.68, 29.48], [3.41, 7.31, 27.12], [2.2, 6.15, 24.78], [3.79, 5.66, 22.42], [3.45, 7.3, 20.12], [5.82, 3.6, 29.48], [5.42, 5.22, 27.12], [4.21, 4.06, 24.78], [5.83, 3.57, 22.47], [5.43, 5.11, 20.17], [-1.01, 7.08, 29.48], [-1.41, 8.7, 27.12], [-2.62, 7.54, 24.78], [-1.02, 7.07, 22.42], [-1.4, 8.66, 19.99], [1.0, 4.99, 29.48], [0.6, 6.61, 27.12], [-0.61, 5.45, 24.78], [1.02, 4.98, 22.43], [0.69, 6.67, 20.18], [-1.82, 4.29, 29.48], [-2.22, 5.92, 27.12], [7.02, 4.76, 24.78], [-1.84, 4.31, 22.43], [-2.25, 5.93, 19.99]], "relaxed_positions_A": [[5.22, 9.04, 6.52], [-0.0, 3.01, 7.21], [2.61, 1.5, 8.5], [5.22, 9.05, 9.58], [0.0, 3.01, 10.71], [2.61, 1.51, 11.75], [0.0, 0.0, 12.81], [-0.01, 3.07, 13.93], [2.56, 1.51, 14.88], [5.1, 8.97, 15.99], [0.23, 2.74, 17.34], [3.03, 1.45, 17.83], [7.83, 4.52, 6.52], [-2.62, 7.54, 7.21], [-0.01, 6.02, 8.5], [7.83, 4.52, 9.58], [-2.61, 7.54, 10.71], [0.0, 6.03, 11.75], [-2.61, 4.53, 12.81], [-2.61, 7.54, 13.87], [0.02, 6.08, 14.88], [-2.45, 4.43, 16.02], [-2.62, 7.55, 17.19], [-0.28, 5.71, 17.83], [-0.01, 9.04, 6.52], [5.22, 3.01, 7.21], [7.83, 1.5, 8.5], [-0.0, 9.05, 9.58], [5.23, 3.01, 10.71], [7.84, 1.51, 11.75], [5.22, 0.0, 12.81], [5.19, 2.97, 13.92], [7.83, 1.5, 14.85], [5.22, 0.14, 15.99], [5.38, 3.33, 17.35], [7.85, 1.52, 17.77], [2.61, 4.52, 6.52], [2.61, 7.54, 7.21], [5.22, 6.02, 8.5], [2.61, 4.52, 9.58], [2.61, 7.54, 10.71], [5.22, 6.03, 11.75], [2.61, 4.53, 12.81], [2.68, 7.52, 13.93], [5.25, 5.99, 14.88], [2.63, 4.53, 16.06], [2.25, 7.52, 17.35], [5.06, 6.43, 17.82], [3.03, 2.9, 29.44], [2.63, 4.53, 27.09], [1.42, 3.37, 24.74], [3.01, 2.93, 22.41], [2.6, 4.53, 19.56], [0.22, 2.21, 29.44], [-0.18, 3.83, 27.09], [-1.39, 2.67, 24.74], [0.17, 2.22, 22.43], [-0.23, 3.88, 20.11], [2.23, 0.12, 29.44], [1.83, 1.74, 27.09], [0.62, 0.58, 24.74], [2.22, 0.11, 22.39], [1.71, 1.8, 20.16], [7.85, 1.51, 29.44], [7.45, 3.13, 27.09], [6.24, 1.98, 24.74], [7.84, 1.51, 22.39], [7.42, 3.16, 20.03], [4.64, 8.47, 29.44], [9.46, 1.05, 27.09], [3.03, 8.94, 24.74], [4.65, 8.48, 22.41], [9.46, 1.03, 20.03], [6.65, 6.38, 29.44], [-4.2, 8.01, 27.09], [5.04, 6.85, 24.74], [6.63, 6.4, 22.39], [-4.21, 8.03, 19.98], [5.04, 0.82, 29.44], [4.64, 2.44, 27.09], [3.43, 1.28, 24.74], [5.02, 0.79, 22.41], [4.58, 2.4, 20.11], [1.83, 7.78, 29.44], [6.65, 0.35, 27.09], [0.22, 8.24, 24.74], [1.83, 7.8, 22.43], [6.6, 0.34, 20.02], [3.83, 5.69, 29.44], [3.43, 7.31, 27.09], [2.22, 6.15, 24.74], [3.8, 5.67, 22.41], [3.46, 7.3, 20.11], [5.84, 3.6, 29.44], [5.44, 5.22, 27.09], [4.23, 4.06, 24.74], [5.84, 3.57, 22.43], [5.42, 5.11, 20.16], [-0.99, 7.08, 29.44], [-1.39, 8.7, 27.09], [-2.6, 7.54, 24.74], [-1.01, 7.07, 22.39], [-1.41, 8.67, 19.98], [1.02, 4.99, 29.44], [0.62, 6.62, 27.09], [-0.59, 5.46, 24.74], [1.04, 4.98, 22.4], [0.7, 6.67, 20.16], [-1.79, 4.3, 29.44], [-2.19, 5.92, 27.09], [7.05, 4.76, 24.74], [-1.83, 4.31, 22.41], [-2.26, 5.94, 19.98]], "largest_force_eV_per_A": 0.057}, "notes_on_the_results": {"known_limit": "Where our DFT code holds a lanthanide's 4f shell in the core, it uses pslibrary's PAW files with an added f projector. That projector was set by agreement with VASP, so a repeat in VASP isn't wholly independent. "}, "run_times": ["structure search with the learned potential PET-MAD and D3 (113 atoms): 148 s on 16 vCPUs (AMD EPYC).", "r²SCAN+rVV10 relaxation of a slab in our DFT code, 5 runs (48 to 113 atoms): 44 to 268 s each on 16 vCPUs (AMD EPYC, Intel Xeon).", "r²SCAN+rVV10 single point of a slab in our DFT code, 5 runs (48 to 113 atoms): 68 to 790 s each on 16 vCPUs (AMD EPYC)."]}